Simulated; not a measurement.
{"formula": "Sr2AuN", "space_group": "Cmcm", "property": "plasma frequency and Fermi velocity", "method": {"name": "r²SCAN", "program": "The DFT code and BoltzTraP2 26.3.1", "known_error": "In our tests on 28 metals, its plasma frequencies missed the measured ones by 13% in the median and were mostly too high, most of all in the magnets Fe and FeSn, at 1.7 and 2.6 times the measured."}, "caution": "Some of these results are doubtful; see the notes after them.", "structure": {"cell": {"a": 3.751, "b": 19.074, "c": 5.254}, "sites": [["Sr", "4c", 0, 0.1003, 0.25], ["Sr", "4c", 0, 0.2855, 0.25], ["Au", "4c", 0, 0.4602, 0.25], ["N", "4c", 0, 0.6921, 0.25]], "relaxed_in": "r²SCAN", "starting_structure": "a measured one from the Crystallography Open Database"}, "values": {"plasma_frequency_eV": null, "rms_fermi_velocity_1e5_m_per_s": null, "resistivity_times_mean_free_path_1e-16_ohm_m2": null}, "ground_state": {"method": "r²SCAN", "program": "dft", "energy_above_hull_meV_per_atom": 3, "magnetic_order": "none"}, "notes_on_the_results": {"notes": ["BoltzTraP2 interpolated the bands from 1269 irreducible k-points. The sums over the Fermi surface are at 300 K, without spin–orbit coupling. The plasma frequency is Drude's, unscreened. All electrons are taken to have one mean free path λ, which isn't calculated. Correlations that make electrons heavier are left out. The figures below failed a check, so they are only a guide, and aren't given as values.", "The plasma frequency is 0.96 eV along a, 0.79 along c and 0.40 along b, with a root mean square of 0.75. The root-mean-square velocity is 2.80 × 10⁵ m/s.", "The resistivity times λ is 183 × 10⁻¹⁶ Ω m² along a, 229 along c and 766 along b, with a harmonic mean of 269.", "These figures aren't settled: between the two densest k-meshes that were used, the lowest, the middle and the highest plasma frequency differ by 0.01, 0.06 and 0.13 eV, and their root mean square by 10%.", "These figures fail our check of the slopes at some points, where the interpolated ones are about 10% too shallow.", "The remaining notes are on the crystal's structure and ground state.", "The ground state's bands, in r²SCAN, touch or overlap only slightly, and that functional can close a real gap."]}, "run_times": {"this_property": ["r²SCAN single point with band energies (8 atoms, 120 k-points, bands at 81 k-points): 19 s on 4 vCPUs (AMD EPYC).", "r²SCAN single point with band energies, 6 runs (8 atoms, 120 k-points): from 7 s (bands at 204 k-points) to 21 s (bands at 1,269 k-points) on 16 vCPUs, summing to 87 s.", "BoltzTraP2, band interpolation and Boltzmann transport, 4 runs (8 atoms, 4 bands): from 3 s (81 irreducible k-points) to 8 s (1,269 irreducible k-points) on 4 vCPUs (AMD EPYC), summing to 17 s.", "Together these used 26 vCPU-minutes."]}}